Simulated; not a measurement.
{"formula": "CaHgSiO4·H2O", "space_group": "Cc", "property": "effective masses", "method": {"name": "r²SCAN without spin–orbit coupling or phonons, as the bare bands' conductivity masses, averaged over each edge's carriers at 300 K", "program": "The DFT code and BoltzTraP2 26.3.1", "known_error": "We have no test on bands as narrow as its holes', whose masses depend strongly on the functional, and whose real carriers often hop as small polarons, while in our tests the electrons' masses of 12 semiconductors were 8% off HSE06's."}, "notes": ["A carrier's mass is the harmonic mean over directions.", "The distance to the next band is the least at one k-point, among the states within 0.1 eV of the edge.", "Coordinates of k are in the reciprocal axes of the conventional cell.", "The remaining notes are on the crystal's structure and ground state.", "The gap in r²SCAN is typically 20 to 30% too narrow, by our tests."], "structure": {"cell": {"a": 5.125, "b": 17.133, "c": 5.552, "beta": 104.41}, "sites": [["Ca", "4a", 0, 0.0683, 0], ["Hg", "4a", 0.0797, 0.2596, 0.233], ["H", "4a", 0.2882, 0.0787, 0.5715], ["H", "4a", 0.4652, 0.0156, 0.748], ["Si", "4a", 0.161, 0.377, 0.8593], ["O", "4a", 0.2564, 0.4631, 0.8006], ["O", "4a", 0.2656, 0.3184, 0.6645], ["O", "4a", 0.2863, 0.0422, 0.7098], ["O", "4a", 0.3066, 0.3512, 0.1503], ["O", "4a", 0.3368, 0.1307, 0.3098]], "relaxed_in": "r²SCAN", "starting_structure": "a calculated one from the Open Quantum Materials Database"}, "values": {"electron_mass_mₑ": 0.79, "electron_masses_by_direction_mₑ": {"at 18° from a": 0.73, "along b": 0.79, "at 18° from the normal to the ab plane": 0.85}, "electron_density_of_states_mass_mₑ": 0.76, "effective_density_of_conduction_states_at_300_K_per_cm3": 1.6e+19, "conduction_bottom_at": "Γ", "distance_to_the_next_conduction_band_eV": 2.13, "hole_mass_mₑ": 6.2, "hole_masses_by_direction_mₑ": {"at 17° from the normal to the bc plane": 3.3, "at 17° from c": 8.9, "along b": 15}, "hole_density_of_states_mass_mₑ": 8.1, "effective_density_of_valence_states_at_300_K_per_cm3": 5.8e+20, "valence_top_at": "near k = (0.48, 1, −0.39)", "distance_to_the_next_valence_band_eV": 0.09}, "ground_state": {"method": "r²SCAN", "program": "dft", "energy_above_hull_meV_per_atom": 29, "magnetic_order": "none"}, "run_times": {"this_property": ["r²SCAN single point with band energies, 5 runs (20 atoms, 48 k-points): from 12 s (bands at 77 k-points) to 35 s (bands at 320 k-points) on 16 vCPUs (Intel Xeon), summing to 2.0 min.", "r²SCAN single point with band energies (20 atoms, 48 k-points, bands at 1 k-point): 24 s on 4 vCPUs (Intel Xeon).", "BoltzTraP2, band interpolation and Boltzmann transport (20 atoms, 4 bands, 478 irreducible k-points): 5 s on 4 vCPUs (AMD EPYC).", "Together these used 34 vCPU-minutes."]}}